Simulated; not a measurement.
{"formula": "CdZn4Te4Se", "space_group": "Imm2", "property": "point defect", "of": {"defect": "Li on Cd's site"}, "method": {"name": "r²SCAN+rVV10 supercell at one k-point, searched from several starting structures in PBEsol, corrected for its size, and set against HSE06's band edges", "program": "VASP 6.6.1, with our DFT code for the band edges and the permittivity, and pydefect 0.10.1 for the correction", "known_error": "Twenty-four acceptors' levels were 0.26 eV from measured ones on average, and mostly too deep; formation energies were 0.5 eV off for Schottky and Frenkel pairs, nearly all in halides, and a like calculation of neutral oxygen vacancies was 0.8 eV off."}, "notes": ["Charges from +1 to −1 were calculated, in a supercell of 50 atoms whose images lie 10.5 Å apart. There, at one mean-value k-point, away from Γ, VASP relaxed ten defect structures with PBEsol, and then, with r²SCAN+rVV10, the best at each charge that the defect held. A relaxation stops, often at its first step in the second functional, once it is predicted to gain under 4 meV more in the first or 8 meV in the second, and that gain is counted. One that runs out of steps may have up to 50 meV left. The size correction (after Kumagai and Oba) uses a static permittivity of 10.3.", "Only the nearest neighbours are listed, so longer bonds may be left out.", "The remaining notes are on the crystal's structure and ground state.", "The gap in r²SCAN+rVV10 is typically 20 to 30% too narrow, by our tests.", "With spin–orbit coupling a gap in r²SCAN+rVV10 is usually too narrow, so it needn't be nearer the real one than the gap without."], "caution": "Some of these results are doubtful; see the notes after them.", "values": {"host_band_gap_eV": 2.03, "stable_charges": [0, -1], "transition_levels": [{"charges": "0/-1", "above_valence_band_eV": 0.04, "below_conduction_band_eV": 1.98, "kind": "shallow acceptor"}], "formation_energy_with_fermi_level_at_valence_band_top_eV": {"0": 0.82, "-1": 0.86}, "formation_energy_with_fermi_level_in_mid_gap_eV": -0.15, "growth_for_these_energies": {"favours_the_defect": "most", "chemical_potentials_from_elements_at_0_K_eV": {"Li": -1.84, "Cd": -1.03}, "in_equilibrium_with": ["the phases into which the crystal would decompose, in its place", "elemental Te", "solid CdTe from the Materials Project", "solid ZnSe from the Materials Project", "solid ZnTe from the Materials Project", "solid Li₂Se from the Materials Project"]}}, "structure": {"cell": {"a": 4.304, "b": 21.417, "c": 6.097}, "sites": [["Cd", "2a", 0, 0, 0], ["Zn", "4d", 0, 0.2029, 0.0334], ["Zn", "4d", 0, 0.4032, 0.0313], ["Te", "4d", 0, 0.1029, 0.2845], ["Te", "4d", 0, 0.3027, 0.2844], ["Se", "2b", 0, 0.5, 0.2459]], "relaxed_in": "r²SCAN+rVV10", "starting_structure": "a calculated one, made by putting other elements into a structure from the Materials Project or the Crystallography Open Database and relaxing it with the learned potential PET-OMat"}, "ground_state": {"method": "r²SCAN+rVV10", "program": "our DFT code", "energy_above_hull_meV_per_atom": 13, "magnetic_order": "none"}, "notes_on_the_results": {"notes": ["Aligned by the mean electrostatic potential, HSE06's valence-band top lies 0.26 eV below r²SCAN+rVV10's, and its conduction-band bottom 0.22 eV above r²SCAN+rVV10's, whose gap is 1.55 eV with the supercell's settings. These values leave out spin–orbit coupling, which narrows the ground state's gap by 0.23 eV. Unless it is said below, a deep level stays put while those edges move, so its depth changes by that edge's shift.", "The level (0/−1) is shallow: no deeper state of its hole was found by a search that began in PBEsol, and a hydrogen-like model with a calculated band mass of 0.35 free-electron masses binds it by roughly 0.045 eV.", "At a charge of −1, it has 2 Se at 2.53 Å and 2 Te at 2.73 Å, where Cd had 2 Se at 2.65 Å and 2 Te at 2.81 Å.", "These energies put the crystal 13 meV per atom above its competing phases of other formulas, which is within the functional's error, so it is taken as level with them, which narrows the chemical potentials' range or fixes them.", "With the Fermi level at the valence-band top, the formation energy is 2.30 eV at a charge of +1. By these runs that charge is never stable, and in a larger cell the defect may not keep it.", "With the Fermi level less than 1.16 eV below the conduction-band bottom its energy is below zero, so it would form until it had pushed the Fermi level back."]}, "run_times": {"this_property": ["Our DFT code, r²SCAN single point, 2 runs (10 atoms): 8 s (36 k-points) and 19 s (200 k-points) on 4 vCPUs (AMD EPYC 9R45).", "Our DFT code, r²SCAN single point with band energies, 2 runs (10 atoms, 36 k-points): 14 s (bands at 4 k-points) and 42 s (bands at 60 k-points) on 4 vCPUs (Intel Xeon).", "Our DFT code, HSE06 single point (10 atoms, 48 k-points): 87 s on 16 vCPUs (AMD EPYC).", "Our DFT code, r²SCAN single point with band energies (10 atoms, 100 k-points, bands at 4 k-points): 13 s on 4 vCPUs (AMD EPYC).", "Our DFT code, r²SCAN DFPT Γ-point phonons, permittivity and Born charges with their ground state (10 atoms, 64 k-points, 432-point k-mesh for the density and further k-points of its own for the field's response): 2.0 min on 16 vCPUs (AMD EPYC).", "pydefect, finite-size charge corrections, 9 runs: 2 s each on 4 vCPUs (Intel Xeon), summing to 18 s.", "Its runs, timed or not, include those on the perfect crystal, and any on an element, but not those behind its hull of competing phases."]}}